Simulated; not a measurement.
{"formula": "GeS2", "space_group": "P2_1/c", "property": "relaxed structure and ground state", "method": {"name": "r²SCAN-L", "program": "VASP 6.6.1", "in_general": "The crystal is relaxed with density functional theory in VASP, a plane-wave PAW code, using r²SCAN-L, a meta-GGA functional that takes the density's Laplacian in place of the orbitals' kinetic energy, with spin. DFT starts from a learned potential's guess (PET-MAD or PET-OMat) where that lies near the starting structure, and from the starting structure too where the guess goes far. A few collinear magnetic orders are tried wherever a moment survives, and the relaxation keeps the starting symmetry unless such an order lowers it. All this is at 0 K, for perfectly ordered crystals, without zero-point energy, spin–orbit coupling, a Hubbard U or long-range dispersion forces. VASP gives the energies, forces and stresses, and our own optimiser moves the atoms and the cell, with the stress corrected for the finite cutoff. With moments it converges badly in VASP at these settings. In our tests on 16 small magnets a tenth of its runs failed, and only four crystals had a result after four or more hours on 16 CPUs. Four elements that it doesn't take here converged in it to energies that seem too low by over 0.1 eV per atom, and a compound could do the same.", "caveats": ["In our tests this functional took one or more elements, which it isn't run on, to energies that seem too low by over 0.1 eV per atom. A compound could do the same."]}, "structure": {"cell": {"a": 6.787, "b": 16.314, "c": 12.013, "beta": 91.26}, "sites": [["Ge", "4e", 0.1643, 0.1535, 0.2778], ["Ge", "4e", 0.1623, 0.6925, 0.7806], ["Ge", "4e", 0.339, 0.1541, 0.7176], ["Ge", "4e", 0.3345, 0.5036, 0.7116], ["S", "4e", 0.0832, 0.1715, 0.6014], ["S", "4e", 0.158, 0.6796, 0.2159], ["S", "4e", 0.1636, 0.608, 0.6354], ["S", "4e", 0.2214, 0.0393, 0.3755], ["S", "4e", 0.2749, 0.1101, 0.1135], ["S", "4e", 0.338, 0.2441, 0.8563], ["S", "4e", 0.3429, 0.0292, 0.7928], ["S", "4e", 0.4131, 0.6708, 0.8993]], "relaxed_in": "r²SCAN-L", "starting_structure": "a measured one from the Crystallography Open Database", "before_relaxation": {"space_group": "P2_1/c", "cell": {"a": 6.72, "b": 16.101, "c": 11.436, "beta": 90.88}, "sites": [["Ge", "4e", 0.157, 0.1531, 0.2787], ["Ge", "4e", 0.1734, 0.6927, 0.7777], ["Ge", "4e", 0.3286, 0.1514, 0.7202], ["Ge", "4e", 0.3396, 0.5026, 0.7057], ["S", "4e", 0.0728, 0.1681, 0.6], ["S", "4e", 0.1687, 0.6773, 0.2141], ["S", "4e", 0.1767, 0.6091, 0.6236], ["S", "4e", 0.221, 0.037, 0.3774], ["S", "4e", 0.2708, 0.1126, 0.1067], ["S", "4e", 0.3274, 0.2436, 0.8631], ["S", "4e", 0.3339, 0.0255, 0.7989], ["S", "4e", 0.4211, 0.6684, 0.902]]}}, "values": {"volume_Å3_per_atom": 27.71, "density_g_per_cm3": 2.73, "formation_energy_eV_per_atom": -0.383, "band_gap_eV": 2.51, "least_direct_gap_eV": 2.51, "magnetic_order": "none"}, "measured": ["Measured at an unlisted temperature: a = 6.720 Å, b = 16.101 Å, c = 11.436 Å and β = 90.88° (Dittmar and Schäfer, Acta Crystallographica B 31, 2060, 1975; COD 2106673). The relaxed volume is 7.5% larger. In the measured cell, the relaxed fractional coordinates put every atom within 0.17 Å of its measured place."], "notes_on_the_results": {"notes": ["Relaxed GeS₂: space group P2_1/c, 48 atoms in the primitive cell, 27.71 Å³ per atom, 2.73 g/cm³", "Neighbours: Ge1, Ge2, Ge3 and Ge4 have 4 S at 2.22 to 2.24 Å [GeS₄ tetrahedron, angles 98 to 116°]. S1, S2, S3, S4, S5, S6, S7 and S8 have 2 Ge at 2.22 to 2.24 Å (82 to 102° apart). The shortest Ge–Ge distance is 2.93 Å.", "The strongest bonds, judged by their lengths, form layers, and the shortest contact between those is S–S at 3.61 Å.", "DFT ends in this structure both from the starting structure and from a learned potential's guess.", "Formation energy: −0.383 eV per atom, from Ge (space group Fd-3m) and orthorhombic S₈ (space group Fddd).", "Magnetism: no moments survive from a start with parallel spins.", "Band gap (r²SCAN-L): 2.51 eV, direct, at Γ. The valence bands are as high at the zone-boundary point k = (0, 0, 0.5), to within 0.01 eV. Here k is in the reciprocal axes of the conventional cell."]}, "run_times": {"this_calculation": ["The learned potential PET-MAD, first guess at the structure, which DFT may not use (48 atoms): 14 s on 4 vCPUs (Intel Xeon).", "VASP, r²SCAN-L single point, 2 runs (48 atoms, spin-polarised, light settings): 11 min (4 k-points) and 15 min (6 k-points) on 16 vCPUs (AMD EPYC).", "The learned potential PET-OMat, finite-difference Hessian to precondition DFT's relaxation, 3 runs (48 atoms): 15 to 24 s each on 4 vCPUs, summing to 56 s.", "VASP, r²SCAN-L relaxation, 2 runs (48 atoms): 42 min (16 k-points, 3 steps) and 44 min (4 k-points, 7 steps) on 32 vCPUs (AMD EPYC).", "VASP, r²SCAN-L relaxation (48 atoms, 4 k-points, 7 steps): 53 min on 16 vCPUs (AMD EPYC).", "VASP, r²SCAN-L single point with band energies (48 atoms, 8 k-points, bands at 37 k-points): 58 min on 16 vCPUs (AMD EPYC).", "Together these used 82 vCPU-hours."]}}